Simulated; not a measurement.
{"formula": "Gd4Cu2O", "space_group": "I4/mmm", "property": "Bader charges", "method": {"name": "r²SCAN, with Bader's analysis of the density", "program": "our DFT code", "known_error": "In our tests on over 100 crystals, our DFT code's and VASP's mean charges of an element differed by 0.01 e in the median, and by about 0.3 e at most, in perchlorates, where our DFT code's match a calculation with all the electrons."}, "notes": ["Sites are numbered by element in the order of the structure's list, and are given only where an element's atoms differ by 0.05 e or more.", "A Bader charge is not an oxidation state: in a salt it's usually smaller, and in an alloy it also counts how the atoms share the space.", "Our own script averages the atoms' charges, and gives any maximum of the density on a bond between two like atoms of a non-metal or metalloid to those atoms.", "Electrons between the atoms, as in an electride, count as an atom's unless the density has a maximum there.", "The remaining notes are on the crystal's structure and ground state.", "r²SCAN can choose the wrong magnetic order in a metal."], "caution": "The crystal's structure or ground state is in some doubt; see the notes after the results.", "values": {"mean_charges_e": {"Gd": 1.28, "Cu": -1.82, "O": -1.47}, "charges_of_unlike_sites_e": {"Gd1": 1.31, "Gd2": 1.24}, "mean_basin_volumes_Å3": {"Gd": 20.9, "Cu": 29.8, "O": 12.2}}, "structure": {"cell": {"a": 4.727, "c": 13.9}, "sites": [["Gd", "4c", 0, 0.5, 0], ["Gd", "4e", 0, 0, 0.1871], ["Cu", "4e", 0, 0, 0.3803], ["O", "2a", 0, 0, 0]], "relaxed_in": "r²SCAN", "starting_structure": "a calculated one from the Alexandria database"}, "ground_state": {"method": "r²SCAN", "program": "our DFT code", "energy_above_hull_meV_per_atom": 87, "magnetic_order": "antiferromagnetic", "kind_of_order_is_decided_in_this_method": false}, "repeats": [{"of": "Bader's analysis", "report": ["The program critic2 divided VASP's r²SCAN density of our DFT code's structure among the atoms by Bader's method.", "Bader charges, in e, as each element's mean: Gd +1.26, Cu −1.79 and O −1.47."]}], "notes_on_the_results": {"notes": ["The remaining notes are on the crystal's structure and ground state.", "The magnetic order is undecided, since the lowest states are too close to rank with confidence."]}, "run_times": {"this_property": ["Our DFT code, r²SCAN single point with Bader charges (14 atoms, 288 k-points, spin-polarised): 69 s on 16 vCPUs (AMD EPYC)."]}}